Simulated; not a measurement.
{"material": "A free film of rutile (P4₂/mnm) TiO2 with (100) faces, 6 layers of cations thick, in a 2×2 cell, at its crystal's own lattice, with 3 × (HF taken up) on each face of the cell", "series": ["A free film of rutile (P4₂/mnm) TiO2 with (100) faces, 6 layers of cations thick, in a 2×2 cell, at its crystal's own lattice, with both faces ended alike. What changes is the ending.", "A free film of a compound in the phase rutile (P4₂/mnm) with (100) faces, 6 layers of cations thick, in a 2×2 cell, at its crystal's own lattice, with 3 × (HF taken up) on each face of the cell. What changes is the compound.", "A free film of rutile (P4₂/mnm) TiO2 with (100) faces, 6 layers of cations thick, in a 2×2 cell, at its crystal's own lattice, with n × (HF taken up) on each face of the cell. What changes is the number n."], "method": "Plane-wave PAW DFT in VASP 6.6.1, with static nuclei and a 600 eV cutoff, on a neutral periodic film of Ti24O48F6H6 with 14 Å of vacuum and a dipole correction. It was cut from the crystal's r²SCAN+rVV10 structure (indexed on a cell of 4.584, 4.584 and 2.951 Å at 90.0°, 90.0° and 90.0°), with a face of 5.901 × 9.168 Å at 90.0°. Energies are on a 2×1 k-mesh that is shifted off Γ. Levels are on a 2×2 one with Γ, which can miss a band's edge, and so are HSE06's energies, as differences from r²SCAN+rVV10's. One-shot HSE06 is HSE06's energy and levels on r²SCAN+rVV10's orbitals, without self-consistency. There is no vibrational energy, substrate or electrode. The learned potential PET-MAD, with an electrostatic term of ours, relaxed 676 arrangements of a face on 1 cut of the crystal, with the inside held, and then 48 whole films. It also relaxed 9 starts made from the forms that like films take at another thickness or strain, in a smaller cell or in a like compound. With steps from PET-MAD, r²SCAN+rVV10 relaxed 6 structures, and this is the lowest that keeps the phase. The others ended +0.11, +0.11, +0.15, +0.16 and +0.17 eV from it. No larger cell was searched, and no other phase unless this film or a like one fell into it. Its cations were cut only as they can be in the face's smallest cell. Every atom was free, with no symmetry. The other functionals' values are single points on that structure and on its crystal's. By our own marks, a film keeps its phase if at most a twentieth of its middle layers' bonds break, as few are new, and as vectors they lie within 0.35 Å of the crystal's on average. A bond that moves by over 1.2 Å counts as broken.", "known_errors": ["We have no measured energy for this sort of ending.", "The crystals' ionisation energies in HSE06, one-shot or self-consistent, against 9 from photoemission on oxides and GaN: 7% off on average (our mark is 10%), and 3 are too large in size; the changes between them are 71% off (mark 50%), and 24 of 27 go the right way. This missed our marks.", "A search with twice the effort, from another seed, found a lower form, by over 0.02 J/m², in 3 of 34 films with an ending or moved ions that keep their phase. The largest gain was 0.09 J/m², or 8% of their mean surface energy.", "The records give the forms so found, but a film with no such start may have missed as much.", "With hydrogen on the faces, the levels depend on which of several nearly tied arrangements is lowest. In 33 of our first 94 watered films with several forms, those within 0.1 eV of each other differed by over 0.5 eV in the vacuum's step, and by up to 1.9 eV, or 30% of an ionisation energy.", "In PBEsol, Quantum ESPRESSO's energies for each area differ from VASP's by 1.1% on average, in 82 of our bare films.", "On average over the 83 of our bare TiO2 films that had both, one-shot HSE06 differs from self-consistent HSE06 by 1.2% in the energy for each area, -0.04 eV (-0.4%) in the ionisation energy and +0.40 eV (+10.1%) in the gap.", "All these functionals put the anatase, brookite and α-PbO₂-type crystals under rutile, but calorimetry has the first two 27 and 7 meV per cation over it (Ranade et al., 2002), so comparisons of TiO2's phases are biased against rutile."], "thickness_at_the_crystal's_density_nm": 1.38, "r²SCAN+rVV10_phase": "Of the 72 bonds that its middle has as cut, it has broken 0, and it has made 0 new. As vectors they lie 0.09 Å from the crystal's. The coordination there is 5.9. So it keeps its phase.", "energies": {"about": "The film's energy over that of its crystal and the gases, for the area of its two faces, so it's their mean. The cell takes up 6 HF, as free molecules at 0 K.", "surface_energy_J_per_m2": {"r²SCAN+rVV10": -0.192, "r²SCAN": -0.323, "PBEsol": -0.321, "LDA": -0.379, "one-shot HSE06": -0.302}, "the_compound's_usual_phase": "rutile (P4₂/mnm)", "the_film's_energy_over_that_phase's_crystal_and_the_gases_meV_per_cation": {"r²SCAN+rVV10": -54.1, "r²SCAN": -90.9, "PBEsol": -90.4, "LDA": -106.7, "one-shot HSE06": -85.0}, "coverage": "5.55 × (HF taken up) per nm²", "energy_of_the_change_from_the_bare_film_eV": {"for": "each (HF taken up)", "r²SCAN+rVV10": -1.526, "r²SCAN": -1.399, "PBEsol": -1.277, "LDA": -1.634, "one-shot HSE06": -1.186, "methods_agree_on_the_sign": "yes"}}, "r²SCAN+rVV10_stress": {"about": "The film's stress beyond its crystal's, as the mean of its two faces. It's positive where a face would shrink, and x is along the cell's first axis.", "surface_stress_N_per_m": {"xx": -0.18, "yy": -0.3, "xy": 0.0}}, "levels_eV": {"the_top's_vacuum_over_the_bottom's": {"r²SCAN+rVV10": 0.01, "r²SCAN": 0.01, "PBEsol": 0.01, "LDA": 0.01}, "about_the_edges": "Against the vacuum beside each face. The film's own edges are its last filled and first empty levels, wherever in the film they lie. The crystal's edges are those of the bulk, placed by the mean potential at the middle layers' cations, so they leave out surface states and confinement.", "the_film's_own_edges": {"r²SCAN+rVV10": {"top": {"ionisation_energy": 7.82, "electron_affinity": 5.35}, "bottom": {"ionisation_energy": 7.81, "electron_affinity": 5.34}, "gap": 2.47}, "one-shot HSE06": {"top": {"ionisation_energy": 8.51, "electron_affinity": 4.44}, "bottom": {"ionisation_energy": 8.5, "electron_affinity": 4.43}, "gap": 4.07}}, "the_crystal's_edges": {"r²SCAN+rVV10": {"top": {"ionisation_energy": 7.63, "electron_affinity": 5.43}, "bottom": {"ionisation_energy": 7.62, "electron_affinity": 5.42}, "gap": 2.2}, "one-shot HSE06": {"top": {"ionisation_energy": 8.32, "electron_affinity": 4.5}, "bottom": {"ionisation_energy": 8.31, "electron_affinity": 4.49}, "gap": 3.81}}, "change_in_the_crystal's_ionisation_energy_from_the_bare_film_as_the_faces'_mean": {"r²SCAN+rVV10": -0.05, "one-shot HSE06": -0.06, "methods_agree_on_the_sign": "too close to tell"}}, "r²SCAN+rVV10_structure": {"about": "Coordinations are Hoppe's effective ones, with their weighted bond lengths. An anion's charge is Bader's, with its hydrogens'. A face's anions are those down to 1.2 Å under its outer layer of cations.", "space_group_within_0.05_A": "P1", "its_cut_leaves_two_like_faces": true, "the_crystal": {"coordination": 6.0, "bond_A": 1.954, "bader_charge_e": 2.37, "anions": ["16 O on 3 cations at 1.95 Å, -1.18 e"]}, "layers_of_cations_from_the_top": {"coordination": [5.2, 5.8, 5.9, 5.9, 5.8, 5.2], "bond_A": [1.906, 1.945, 1.95, 1.95, 1.944, 1.906], "bader_charge_e": [2.35, 2.35, 2.36, 2.36, 2.35, 2.35]}, "spacings_between_them_A": [2.296, 2.313, 2.293, 2.313, 2.296], "their_changes_from_the_crystal's_percent": [0.2, 0.9, 0.0, 0.9, 0.2], "each_face's_anions_and_any_foreign_ones_inside": {"top": ["2 F on 1 cation at 1.82 Å, -0.66 e", "1 F on 2 cations at 2.01 Å, -0.74 e", "2 O on 2 cations at 1.83 Å, -1.03 e", "4 O on 3 cations at 1.97 Å, -1.18 e", "1 OH on 2 cations at 1.98 Å, -0.59 e", "1 OH2 on 1 cation at 2.14 Å, +0.07 e"], "bottom": ["2 F on 1 cation at 1.82 Å, -0.66 e", "1 F on 2 cations at 2.00 Å, -0.73 e", "2 O on 2 cations at 1.83 Å, -1.03 e", "4 O on 3 cations at 1.97 Å, -1.18 e", "1 OH on 2 cations at 1.99 Å, -0.59 e", "1 OH2 on 1 cation at 2.13 Å, +0.07 e"]}, "cell_A": [[5.901, 0.0, 0.0], [0.0, 9.168, 0.0], [0.0, 0.0, 28.7]], "fractional_positions": {"H": "0.0869 0.9473 0.7562; 0.3454 0.9863 0.7515; 0.9555 0.5552 0.7424; 0.2941 0.3063 0.2579; 0.9040 0.7370 0.2485; 0.1626 0.6980 0.2438", "O": "0.2375 0.9056 0.7525; 0.4767 0.1753 0.7326; 0.9945 0.6534 0.7320; 0.4989 0.6618 0.7305; 0.0039 0.3630 0.6720; 0.4998 0.3591 0.6707; 0.4923 0.8578 0.6701; 0.0017 0.8540 0.6696; 0.7497 0.1026 0.6533; 0.2510 0.6052 0.6510; 0.7474 0.6065 0.6506; 0.2476 0.1051 0.6502; 0.7503 0.4059 0.5900; 0.2503 0.4045 0.5899; 0.7480 0.9057 0.5897; 0.2505 0.9064 0.5894; 0.5000 0.1555 0.5718; 0.9987 0.1556 0.5713; 0.0002 0.6578 0.5709; 0.4990 0.6565 0.5706; 0.5000 0.3539 0.5097; 0.9995 0.3537 0.5097; 0.9987 0.8540 0.5090; 0.5009 0.8545 0.5090; 0.7490 0.6037 0.4911; 0.2504 0.6035 0.4911; 0.7493 0.1047 0.4909; 0.2503 0.1041 0.4909; 0.7501 0.4056 0.4297; 0.2497 0.4066 0.4295; 0.2503 0.9068 0.4292; 0.7498 0.9065 0.4285; 0.9988 0.6556 0.4112; 0.5018 0.6554 0.4109; 0.9997 0.1555 0.4102; 0.4989 0.1562 0.4100; 0.0018 0.8548 0.3504; 0.5020 0.3566 0.3496; 0.9983 0.3556 0.3492; 0.4990 0.8530 0.3472; 0.2480 0.6047 0.3308; 0.7571 0.6086 0.3302; 0.7501 0.1086 0.3296; 0.2451 0.1127 0.3282; 0.7502 0.4134 0.2698; 0.2551 0.4044 0.2684; 0.7726 0.9237 0.2678; 0.0119 0.6563 0.2475", "F": "0.7769 0.3969 0.7498; 0.7631 0.9060 0.7470; 0.0084 0.1652 0.7319; 0.2407 0.9144 0.2684; 0.4863 0.6573 0.2531; 0.4726 0.1457 0.2509", "Ti": "0.7228 0.2563 0.7065; 0.7334 0.7605 0.7043; 0.2594 0.7403 0.7003; 0.2518 0.2486 0.6916; 0.9901 0.9922 0.6240; 0.9897 0.5046 0.6231; 0.5076 0.0012 0.6188; 0.5027 0.5091 0.6169; 0.2433 0.2531 0.5429; 0.2425 0.7582 0.5417; 0.7545 0.2476 0.5390; 0.7525 0.7512 0.5368; 0.4947 0.4969 0.4634; 0.4938 0.0022 0.4609; 0.0070 0.5040 0.4593; 0.0045 0.0072 0.4573; 0.7457 0.7501 0.3828; 0.7447 0.2605 0.3825; 0.2621 0.7435 0.3767; 0.2573 0.2534 0.3764; 0.9970 0.9969 0.3086; 0.9895 0.4922 0.2998; 0.5155 0.5129 0.2960; 0.5265 0.0047 0.2941"}}, "run_times": ["a crystal's r²SCAN+rVV10 relaxation in VASP, with steps from PET-MAD (6 atoms): 218 s on 8 vCPUs (AMD EPYC).", "a search of the faces with the learned potential PET-MAD, 5 runs (18 to 84 atoms): 155 to 600 s each on 16 vCPUs (AMD EPYC, Intel Xeon).", "a film's r²SCAN+rVV10 relaxation in VASP, with steps from PET-MAD (18 atoms): 491 s on 8 vCPUs (Intel Xeon).", "a film's r²SCAN+rVV10 relaxation in VASP, with steps from PET-MAD, 14 runs (84 atoms): 1,544 to 2,356 s each on 16 vCPUs (AMD EPYC, Intel Xeon).", "relaxations with the learned potential PET-MAD, 2 runs (84 atoms): 53 to 132 s each on 8 vCPUs (AMD EPYC).", "a film's single points in VASP, in r²SCAN+rVV10, r²SCAN, PBEsol and the LDA, with Bader's charges by critic2 (84 atoms): 2,826 s on 16 vCPUs (AMD EPYC).", "a film's one-shot HSE06 single point in VASP, after one in r²SCAN+rVV10 (84 atoms): 2,224 s on 32 vCPUs (AMD EPYC).", "a crystal's single points in VASP, in r²SCAN+rVV10, r²SCAN, PBEsol and the LDA, with Bader's charges by critic2, 3 runs (6 to 24 atoms): 78 to 435 s each on 8 vCPUs (AMD EPYC, Intel Xeon).", "a crystal's one-shot HSE06 single point in VASP, after one in r²SCAN+rVV10 (24 atoms): 330 s on 16 vCPUs (Intel Xeon).", "a crystal's one-shot HSE06 single point in VASP, after one in r²SCAN+rVV10, 2 runs (6 atoms): 182 to 351 s each on 8 vCPUs (AMD EPYC).", "a film's single points in VASP, in r²SCAN+rVV10, r²SCAN, PBEsol and the LDA, with Bader's charges by critic2 (18 atoms): 339 s on 8 vCPUs (AMD EPYC).", "a film's one-shot HSE06 single point in VASP, after one in r²SCAN+rVV10 (18 atoms): 301 s on 16 vCPUs (AMD EPYC).", "a film's HSE06 single point in VASP, after one in r²SCAN+rVV10 (18 atoms): 3,705 s on 32 vCPUs (AMD EPYC).", "a crystal's HSE06 single point in VASP, after one in r²SCAN+rVV10 (6 atoms): 1,736 s on 16 vCPUs (AMD EPYC).", "a molecule's r²SCAN+rVV10 relaxation in VASP, and its single points in the other functionals (2 atoms): 496 s on 16 vCPUs (AMD EPYC)."]}